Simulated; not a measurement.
{"conductor": "Au (fcc)", "space_group": "Fm-3m (225)", "shape": "a free-standing (111) film", "atoms_in_the_bare_cut's_repeat": "Au5", "cover_on_the_upper_face": "N", "nominal_thickness_nm_at_r²SCAN's_lattice": 1.19, "series": ["The (111) films of Au (fcc), with N on the upper face", "Covers on the 1.19 nm (111) film of Au (fcc)"], "about": "The ballistic conductance counts the channels that are open along the current, with the atoms at rest. It's the most that this perfect periodic structure could pass, with ideal contacts, and isn't a resistivity: a real line conducts far less once it's longer than a mean free path, and roughness can scatter its surface's states most.", "method": "Plane-wave PAW DFT in VASP, in r²SCAN, PBEsol, RPBE and PBEsol+SOC, at 450 eV, with the datasets N and Au, about 13 Å of vacuum and no dipole correction. The structure is r²SCAN's, and in PBEsol and RPBE it's scaled evenly to that method's own bulk volume, without being relaxed again. PBEsol+SOC adds spin–orbit coupling to PBEsol's converged potential, without further self-consistency. The self-consistent run, which gives the work function, has a Gaussian smearing of 0.06 eV, and k-points that span 96 Å or more. In its fixed potential we took the bands and their slopes at 1080 k-points in r²SCAN, on a mesh that is 3 times as fine near the Fermi level. Our own script then continued each level linearly across its cell of that mesh, found the chemical potential at 300 K, and averaged the number of open channels over the electrons' energies. The bulk's values are calculated likewise, along the same direction. The nominal thickness is that of a layer that holds the conductor's atoms at the bulk's mean volume for an atom. The adsorption energy is over the bare film and half of a molecule of N2, at 0 K and with no zero-point energy, so a negative one binds. 1 fΩ m² is 10⁻¹⁵ Ω m², and one quantum is 77.5 µS.", "structure_found_by": "It's a flat cut through the crystal. It keeps r²SCAN's bulk lattice along its plane, in the shortest repeat. PBEsol relaxed all its atoms, both as cut and from a shaken start with no symmetry. The shaken one ended no lower, to within 4 meV, so r²SCAN then relaxed the other. Longer repeats and other packings weren't searched, so it needn't be the lowest form, and a real film might reconstruct or break up. One N atom in each 2 of those repeats was then set on the upper face at 6 places in turn, and the whole film was shaken and relaxed in PBEsol. Those ended up to 0.22 eV apart, and r²SCAN relaxed the lowest, in any symmetry that it nearly had and that cost it no energy. It did the same for the next that was over 0.02 eV higher, and this is the lower of the two. Other coverages, other orders and starts beneath the face weren't tried. The cover has one atom in every 2 repeats of the bare film, or 6.8 per nm². It's perfectly ordered, so it changes the bands but scatters nothing. Its atoms lie 2.9 Å apart, in rows that are 5.1 Å apart and run at 60° to [10-1] and 30° to [1-21]. r²SCAN's relaxation has 0.1 eV of smearing, and k-points that span 40 Å or more. With those it also tried a start with parallel moments and one with mixed signs. No moment of 0.1 μB stayed that lowers the cell by 3 meV, so the final runs start with no spin.", "tests": "Our sums gave free electrons' exact conductance within 1% in one, two and three dimensions, but they can miscount at a node or a small gap, usually upwards, unless the mesh there is very fine. Several metals' bulk conductances are within about 1% of those that a second code, our DFT code, gave by another method, and CoSi's and CuAl2's within 3%. A finer mesh moved most tested bulks' by at most about 1%. In seven films, of Cu, Ru, Mo, NiAl, MoP, CoSi and NbAs, a cutoff of 600 eV, 5 Å more vacuum, denser k-points or a finer mesh for the bands moved r²SCAN's conductance by at most 1.1%, its excess energy by 0.4% and its work function by 0.03 eV (0.7%). ", "lab_check": "The conductance hasn't been checked against measurements. The work functions missed our check, on 24 clean faces of ten elements, in films of 1.5 nm or more, against Derry, Kern and Worth's recommended values (as arXiv:1902.07811 quotes them). On average r²SCAN's were 0.28 eV (5.9%) off, PBEsol's 0.20 eV (4.2%) and RPBE's 0.41 eV (8.7%), mostly too low, where our mark was 5%. Their changes between faces were 38 to 43% off, against a mark of 35%, though about 89% had the right sign.", "results": {"r²SCAN": {"ballistic_conductance_along": {"[10-1]": {"in_quanta_of_2e2_over_h_per_nm_of_width": 8.08, "per_area_of_the_cross_section_per_fOhm_m2": 0.525, "the_bulk's_per_fOhm_m2": 0.902, "over_the_bulk's": 0.582, "over_the_bare_film's": 0.562, "quanta_with_the_chemical_potential_shifted_by_eV": {"-0.2": 8.37, "-0.1": 8.24, "+0.1": 8.13, "+0.2": 8.04}, "conductivity_over_the_bulk's_if_all_states_had_one_lifetime": 0.386}, "[1-21]": {"in_quanta_of_2e2_over_h_per_nm_of_width": 8.85, "per_area_of_the_cross_section_per_fOhm_m2": 0.575, "the_bulk's_per_fOhm_m2": 0.865, "over_the_bulk's": 0.665, "over_the_bare_film's": 0.667, "quanta_with_the_chemical_potential_shifted_by_eV": {"-0.2": 10.0, "-0.1": 9.62, "+0.1": 8.32, "+0.2": 7.88}, "conductivity_over_the_bulk's_if_all_states_had_one_lifetime": 0.395}}, "density_of_states_at_the_chemical_potential_per_eV_and_atom_of_the_conductor": 0.335, "the_bulk's_density_of_states": 0.27, "mean_of_the_two_faces'_work_functions_eV": 5.65, "adsorption_energy_eV_per_atom": 2.74}, "PBEsol": {"lengths_scaled_by": 0.9891, "ballistic_conductance_along": {"[10-1]": {"in_quanta_of_2e2_over_h_per_nm_of_width": 8.1, "per_area_of_the_cross_section_per_fOhm_m2": 0.532, "the_bulk's_per_fOhm_m2": 0.918, "over_the_bulk's": 0.58, "over_the_bare_film's": 0.566, "quanta_with_the_chemical_potential_shifted_by_eV": {"-0.2": 8.37, "-0.1": 8.68, "+0.1": 8.32, "+0.2": 7.88}, "conductivity_over_the_bulk's_if_all_states_had_one_lifetime": 0.39}, "[1-21]": {"in_quanta_of_2e2_over_h_per_nm_of_width": 8.78, "per_area_of_the_cross_section_per_fOhm_m2": 0.578, "the_bulk's_per_fOhm_m2": 0.883, "over_the_bulk's": 0.654, "over_the_bare_film's": 0.666, "quanta_with_the_chemical_potential_shifted_by_eV": {"-0.2": 9.82, "-0.1": 9.96, "+0.1": 8.81, "+0.2": 7.91}, "conductivity_over_the_bulk's_if_all_states_had_one_lifetime": 0.401}}, "density_of_states_at_the_chemical_potential_per_eV_and_atom_of_the_conductor": 0.326, "the_bulk's_density_of_states": 0.284, "mean_of_the_two_faces'_work_functions_eV": 5.66, "adsorption_energy_eV_per_atom": 2.48}, "RPBE": {"lengths_scaled_by": 1.0173, "ballistic_conductance_along": {"[10-1]": {"in_quanta_of_2e2_over_h_per_nm_of_width": 7.95, "per_area_of_the_cross_section_per_fOhm_m2": 0.509, "the_bulk's_per_fOhm_m2": 0.873, "over_the_bulk's": 0.583, "over_the_bare_film's": 0.561, "quanta_with_the_chemical_potential_shifted_by_eV": {"-0.2": 8.27, "-0.1": 8.05, "+0.1": 7.81, "+0.2": 8.23}, "conductivity_over_the_bulk's_if_all_states_had_one_lifetime": 0.381}, "[1-21]": {"in_quanta_of_2e2_over_h_per_nm_of_width": 8.81, "per_area_of_the_cross_section_per_fOhm_m2": 0.563, "the_bulk's_per_fOhm_m2": 0.836, "over_the_bulk's": 0.673, "over_the_bare_film's": 0.672, "quanta_with_the_chemical_potential_shifted_by_eV": {"-0.2": 9.86, "-0.1": 9.43, "+0.1": 7.85, "+0.2": 8.19}, "conductivity_over_the_bulk's_if_all_states_had_one_lifetime": 0.392}}, "density_of_states_at_the_chemical_potential_per_eV_and_atom_of_the_conductor": 0.382, "the_bulk's_density_of_states": 0.295, "mean_of_the_two_faces'_work_functions_eV": 5.45, "adsorption_energy_eV_per_atom": 2.92}, "PBEsol+SOC": {"lengths_scaled_by": 0.9891, "ballistic_conductance_along": {"[10-1]": {"in_quanta_of_2e2_over_h_per_nm_of_width": 8.04, "per_area_of_the_cross_section_per_fOhm_m2": 0.528, "the_bulk's_per_fOhm_m2": 0.917, "over_the_bulk's": 0.577, "over_the_bare_film's": 0.558, "quanta_with_the_chemical_potential_shifted_by_eV": {"-0.2": 8.57, "-0.1": 8.6, "+0.1": 8.15, "+0.2": 8.05}, "conductivity_over_the_bulk's_if_all_states_had_one_lifetime": 0.396}, "[1-21]": {"in_quanta_of_2e2_over_h_per_nm_of_width": 8.77, "per_area_of_the_cross_section_per_fOhm_m2": 0.577, "the_bulk's_per_fOhm_m2": 0.884, "over_the_bulk's": 0.653, "over_the_bare_film's": 0.657, "quanta_with_the_chemical_potential_shifted_by_eV": {"-0.2": 9.89, "-0.1": 9.81, "+0.1": 8.67, "+0.2": 8.34}, "conductivity_over_the_bulk's_if_all_states_had_one_lifetime": 0.416}}, "density_of_states_at_the_chemical_potential_per_eV_and_atom_of_the_conductor": 0.339, "the_bulk's_density_of_states": 0.3}}, "agreement_on_the_conductance_per_area": {"[10-1]": {"range_across_methods_as_percent_of_their_mean": 5, "it_is": "below the bulk's in every method"}, "[1-21]": {"range_across_methods_as_percent_of_their_mean": 3, "it_is": "below the bulk's in every method"}}, "inside_the_film": {"about": "In r²SCAN. The shares of the conductance along [10-1] weigh each state by its projections on the atoms' spheres, which favour d orbitals.", "layers": 5, "spacings_of_the_top_layers_in_the_bulk_and_here_A": [[2.383, 2.447], [2.383, 2.373], [2.383, 2.371]], "the_cover": {"atoms_per_nm2": 6.8, "height_over_the_conductor's_highest_atom_A": 0.86, "bonds_within_1.25_times_its_shortest_A": {"Au": [2.01, 2.01, 2.03]}, "percent_of_the_conductance": 9.4}, "percent_of_the_conductance_by_layer_from_the_top": [["Au2", 18.1], ["Au2", 14.9], ["Au2", 19.9], ["Au2", 18.7], ["Au2", 19.0]]}, "structure_in_r²SCAN": {"repeat_A": [[4.3776, 2.5274, 0.0], [-1.4592, 2.5274, 0.0]], "currents'_directions": {"[10-1]": [1.0, 0.0, 0.0], "[1-21]": [0.0, -1.0, 0.0]}, "atoms_A": [["Au", 1.377, 0.86, 7.526], ["Au", -0.085, 0.017, 9.92], ["Au", 2.826, 1.697, 12.28], ["Au", 1.419, 0.885, 14.709], ["Au", -0.002, 0.064, 16.965], ["Au", 2.836, 3.388, 7.51], ["Au", 1.379, 2.547, 9.917], ["Au", 4.301, 4.234, 12.3], ["Au", 2.841, 3.391, 14.616], ["Au", 1.258, 2.477, 17.254], ["N", 2.931, 1.758, 18.115]]}, "notes_on_the_results": {"doubts": ["In r²SCAN the cover is unstable to its molecules at this coverage."]}, "run_times": ["r²SCAN relaxation of a bulk crystal, in VASP, 2 runs (1 atoms): 11 to 29 s each on 16 vCPUs (AMD EPYC, Intel Xeon).", "r²SCAN bands of a bulk crystal, in VASP (1 atoms): 140 s on 16 vCPUs (AMD EPYC).", "PBEsol relaxation of a bulk crystal, in VASP, 2 runs (1 atoms): 5 to 12 s each on 16 vCPUs (AMD EPYC).", "PBEsol bands of a bulk crystal, in VASP (1 atoms): 50 s on 16 vCPUs (AMD EPYC).", "RPBE relaxation of a bulk crystal, in VASP, 2 runs (1 atoms): 8 to 11 s each on 16 vCPUs (AMD EPYC).", "RPBE bands of a bulk crystal, in VASP (1 atoms): 76 s on 16 vCPUs (Intel Xeon).", "PBEsol bands with spin–orbit coupling of a bulk crystal, in VASP (1 atoms): 169 s on 16 vCPUs (Intel Xeon).", "PBEsol relaxation of a film, in VASP, 10 runs (5 to 11 atoms): 44 to 1,518 s each on 16 vCPUs (AMD EPYC, Intel Xeon).", "r²SCAN relaxation of a film, in VASP, 4 runs (5 to 11 atoms): 159 to 1,997 s each on 16 vCPUs (AMD EPYC, Intel Xeon).", "r²SCAN single point of a film, in VASP, 7 runs (5 to 11 atoms): 107 to 843 s each on 16 vCPUs (AMD EPYC, Intel Xeon).", "r²SCAN bands of a film, in VASP, 2 runs (5 to 11 atoms): 1,692 to 8,421 s each on 16 vCPUs (AMD EPYC).", "r²SCAN single point of a bulk crystal, in VASP (1 atoms): 215 s on 16 vCPUs (AMD EPYC).", "PBEsol bands of a film, in VASP, 2 runs (5 to 11 atoms): 644 to 3,679 s each on 16 vCPUs (AMD EPYC).", "PBEsol single point of a bulk crystal, in VASP (1 atoms): 62 s on 16 vCPUs (AMD EPYC).", "RPBE bands of a film, in VASP, 2 runs (5 to 11 atoms): 905 to 4,329 s each on 16 vCPUs (AMD EPYC, Intel Xeon).", "RPBE single point of a bulk crystal, in VASP (1 atoms): 89 s on 16 vCPUs (AMD EPYC).", "PBEsol bands with spin–orbit coupling of a film, in VASP, 2 runs (5 to 11 atoms): 3,432 to 14,302 s each on 16 vCPUs (AMD EPYC, Intel Xeon).", "PBEsol relaxation of a film, in VASP, which ended unfinished (11 atoms): 3,411 s on 16 vCPUs (Intel Xeon).", "r²SCAN relaxation of a molecule, in VASP, 2 runs (2 atoms): 21 to 35 s each on 16 vCPUs (AMD EPYC).", "r²SCAN single point of a molecule, in VASP (2 atoms): 20 s on 16 vCPUs (AMD EPYC).", "PBEsol single point of a film, in VASP (5 atoms): 221 s on 16 vCPUs (AMD EPYC).", "PBEsol relaxation of a molecule, in VASP, 2 runs (2 atoms): 8 to 25 s each on 16 vCPUs (AMD EPYC, Intel Xeon).", "PBEsol single point of a molecule, in VASP (2 atoms): 11 s on 16 vCPUs (AMD EPYC).", "RPBE single point of a film, in VASP (5 atoms): 107 s on 16 vCPUs (AMD EPYC).", "RPBE relaxation of a molecule, in VASP, 2 runs (2 atoms): 7 to 18 s each on 16 vCPUs (AMD EPYC, Intel Xeon).", "RPBE single point of a molecule, in VASP (2 atoms): 19 s on 16 vCPUs (AMD EPYC)."]}